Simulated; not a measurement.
{"formula": "S", "space_group": "R-3", "property": "relaxed structure and ground state", "method": {"name": "vdW-DF3-opt2", "program": "VASP 6.6.1", "in_general": "The crystal is relaxed with density functional theory in VASP, a plane-wave PAW code, using vdW-DF3-opt2, a nonlocal van der Waals functional, with spin. DFT starts from a learned potential's guess (PET-MAD or PET-OMat) where that lies near the starting structure, and from the starting structure too where the guess goes far. A few collinear magnetic orders are tried wherever a moment survives, and the relaxation keeps the starting symmetry unless such an order lowers it. All this is at 0 K, for perfectly ordered crystals, without zero-point energy, spin–orbit coupling or a Hubbard U. VASP gives the energies, forces and stresses, and our own optimiser moves the atoms and the cell, with the stress corrected for the finite cutoff."}, "structure": {"cell": {"a": 10.572, "c": 4.137}, "sites": [["S", "18f", 0.0425, 0.1955, 0.11]], "relaxed_in": "vdW-DF3-opt2", "starting_structure": "a measured one from the Crystallography Open Database", "before_relaxation": {"space_group": "R-3", "cell": {"a": 10.818, "c": 4.28}, "sites": [["S", "18f", 0.0428, 0.1882, 0.1055]]}}, "values": {"volume_Å3_per_atom": 22.24, "density_g_per_cm3": 2.39, "formation_energy_eV_per_atom": 0.026, "band_gap_eV": 1.75, "least_direct_gap_eV": 1.88, "magnetic_order": "none"}, "measured": ["Measured at an unlisted temperature: a = 10.818 Å and c = 4.280 Å (Donohue et al., Journal of the American Chemical Society, 1961; COD 9012311). The relaxed volume is 7.7% smaller. In the measured cell, the relaxed fractional coordinates put every atom within 0.09 Å of its measured place."], "notes_on_the_results": {"notes": ["Relaxed S: space group R-3, 6 atoms in the primitive cell, 22.24 Å³ per atom, 2.39 g/cm³", "Neighbours: S has 2 S at 2.09 Å (102° apart).", "The strongest bonds, judged by their lengths, form separate S₆ groups, and the shortest contact between those is S–S at 3.29 Å.", "Formation energy: 0.026 eV per atom, from orthorhombic S₈ (space group Fddd).", "Magnetism: no moments survive from a start with parallel spins.", "Band gap (vdW-DF3-opt2): 1.75 eV, indirect, from the zone-boundary point k = (0, 1, 0.5) to a point near k = (0.46, −0.4, 0.12). The least direct gap is 1.88 eV, at the zone-boundary point k = (0, 1, 0.5). Here k is in the reciprocal axes of the conventional cell."]}, "run_times": {"this_calculation": ["VASP, vdW-DF3-opt2 single point (6 atoms, 54 k-points, spin-polarised, light settings): 19 s on 16 vCPUs (Intel Xeon).", "The learned potential PET-OMat, finite-difference Hessian to precondition DFT's relaxation, 3 runs (6 atoms): 9 to 11 s each on 4 vCPUs (Intel Xeon), summing to 29 s.", "VASP, vdW-DF3-opt2 relaxation, 3 runs (6 atoms): from 53 s (54 k-points, 3 steps) to 2.0 min (54 k-points, 7 steps) on 16 vCPUs (AMD EPYC), summing to 4.1 min.", "VASP, vdW-DF3-opt2 single point with band energies (6 atoms, 112 k-points, bands at 121 k-points): 55 s on 16 vCPUs (AMD EPYC).", "Together these used 87 vCPU-minutes."]}}